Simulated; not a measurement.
{"formula": "YSc2Ga4", "space_group": "Immm", "property": "orbital make-up of the electronic states", "method": {"name": "r²SCAN, with Löwdin's projections of the states", "program": "our DFT code", "known_error": "In our tests on 61 crystals, our DFT code and VASP agreed within 0.05 eV on a centre and 1 point on a share nine times in ten, but another choice of orbitals often changes a share by 10 to 60% of itself, and typically moves a centre by 0.1 eV, or by 0.3 for an early metal's d and 0.7 for a metal's p."}, "notes": ["Our DFT code projects the states on free atoms' orbitals, made orthogonal by Löwdin's method, and our own script averages over energy, so counts and shares are approximate.", "A shell's centre is the mean energy of the middle 80% of its filled states, over all its element's atoms, and its marks are the means around their 10% and 90% points. Its count includes its share of the bonds, so a formally empty shell has one too.", "Energies are from the Fermi level, and states are counted down to −17 eV. A shell may have gaps between its marks, so its centre is a mean and needn't be a level. Weight in a distant band can pull a mark far out, and the centre too.", "Densities of states are of both spins, and are converged to about 5%, except beside narrow peaks and in dips. Those at the Fermi level are averaged over about 0.1 eV, so beside a steep edge they take in its tail.", "The rest of the states lies in shells that aren't named, such as most elements' outer s, or in no orbital, as between the atoms. Most metals' empty p shells aren't projected on, so their neighbours' counts and shares take in part of that weight.", "The d shells of Y and Sc are wide enough to take in part of the neighbours' states, so their weight in the filled states and at the Fermi level can be too high."], "structure": {"cell": {"a": 4.078, "b": 4.011, "c": 17.461}, "sites": [["Y", "2a", 0, 0, 0], ["Sc", "4j", 0.5, 0, 0.3143], ["Ga", "4i", 0, 0, 0.4301], ["Ga", "4j", 0.5, 0, 0.1525]], "relaxed_in": "r²SCAN", "starting_structure": "a calculated one from the Alexandria database"}, "values": {"filled_shells": {"Y 4d": {"electrons_per_atom": 2.0, "centre_eV": -2.07, "lower_mark_eV": -7.0, "upper_mark_eV": -0.4}, "Sc 3d": {"electrons_per_atom": 1.7, "centre_eV": -1.4, "lower_mark_eV": -5.0, "upper_mark_eV": -0.2}, "Ga 4s": {"electrons_per_atom": 1.0, "centre_eV": -6.75, "lower_mark_eV": -9.1, "upper_mark_eV": -3.0}, "Ga 4p": {"electrons_per_atom": 2.5, "centre_eV": -2.49, "lower_mark_eV": -6.8, "upper_mark_eV": -0.7}}, "states_at_the_fermi_level_per_eV_per_atom": 0.61, "mean_states_per_eV_per_atom_in_ranges_from_the_fermi_level": {"−1.5 to 0 eV": 0.69, "−0.3 to 0 eV": 0.47, "0 to 0.3 eV": 0.62, "0 to 1.5 eV": 0.49}, "shares_at_the_fermi_level_percent": {"Sc 3d": 57, "Ga 4p": 21, "Y 4d": 16, "Ga 4s": 2, "the rest": 4}, "states_at_the_fermi_level_per_eV_per_atom_of_its_element": {"Y 4d": 0.67, "Sc 3d": 1.21, "Ga 4s": 0.022, "Ga 4p": 0.22}}, "ground_state": {"method": "r²SCAN", "program": "our DFT code", "energy_above_hull_meV_per_atom": 12, "magnetic_order": "none"}, "notes_on_the_results": {"notes": ["Within 1.5 eV of the Fermi level the density of states, per eV and atom and averaged over about 0.1 eV, is highest (0.86) at −0.75 eV. It stays above half of that from −1.78 to −0.33 eV, which reaches beyond those 1.5 eV. Within 1.5 eV of the Fermi level it is lowest (0.36) at +1.45 eV."]}, "run_times": {"this_property": ["Our DFT code, r²SCAN single point with density of states (7 atoms, 9×9×9 k-mesh, 17×17×17 k-mesh for the density of states): 28 s on 16 vCPUs (AMD EPYC)."]}}